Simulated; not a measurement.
{"material": "amorphous SiO₂/largely crystalline HfO₂ with an oxide layer of 75% Li and 25% Sr", "family": "dipole layers between amorphous silica and largely crystalline hafnia", "design": {"dopant": "Sr", "codopant": "Li", "share": 75}, "added_cations_1e14_per_cm2": {"Li": 5.44, "Sr": 1.81}, "method": "Learned potentials made this structure. NEP89 quenched the two films, and PET-MAD relaxed them, and then, with every mass set to 25 u, melted the middle of the stack at 5000 K, held it at 3200 K for 4.5 ps, cooled it to 1400 K in 9 ps and then to 100 K, and relaxed it. r²SCAN at 500 eV (PAW, Γ point, dipole correction) then relaxed it for up to 12 steps, towards 0.12 eV/Å. Atoms tagged 0 stayed where the potentials put them, and those tagged 2 moved as one body. The undoped stacks' and crystalline oxides' values were calculated beforehand in the DFT code, with the same PAW files. A threshold shift is the vacuum step of a blank, which is the same stack with a layer of HfO₂, less this stack's.", "check_against_measurements": "This method missed its check: for six elements, differences between mean shifts were 0.32 V off, where 0.25 was allowed and predicting no change gives 0.44. That supports a large change's direction, and not its size. The other quantities are unchecked. No measured shift was compared for Li. Measured with Sr alone, in other stacks: the most negative of five caps of unknown dose (Kirsch et al., Applied Physics Letters, 2008), whose shifts were 0.25 to 0.6 V in size (Sivasubramani et al., VLSI Symposium 2007).", "limits": "There is no silicon channel, gate metal or fixed charge, and the layer was put at the interface by hand. The potentials have no explicit long-range electrostatics. PET-MAD's energies favour large dipoles more than r²SCAN's do, so it probably exaggerates differences between layers. The slab's free faces can set its gap. The melt's height is fixed by an assumed volume for each oxide, which the added thickness mostly repeats.", "note": "This is one small glass. Its step scatters from glass to glass by 0.6 to 1.2 V, depending on the layer, so only the mean of many is a prediction. A state's shares are as the DFT code divides it among the atoms, and another division would give other shares.", "zero_of_the_shifts": "The blank only adds HfO₂ to HfO₂, which should shift nothing, yet its vacuum step lies 0.26 ± 0.05 V from that of the stack with no layer, for an unknown cause. So the zero of these shifts is unsure by about that much, and those from the blank were mostly more negative than the measured ones.", "threshold_shift_of_all_cells_V": {"mean": -1.035, "standard_error": 0.076, "cells": 128, "mean_from_the_stack_with_no_layer": -0.77}, "r2SCAN": {"vacuum_step_hafnia_less_silica_eV": -0.359, "slab_gap_eV": 4.305, "highest_filled_state_shares": {"O": 0.96, "Si": 0.0, "Hf": 0.04, "Li": 0.0, "Sr": 0.0}, "lowest_empty_state_shares": {"O": 0.39, "Si": 0.0, "Hf": 0.6, "Li": 0.0, "Sr": 0.0}, "threshold_shift_V": -1.185, "largest_force_left_eV_per_angstrom": 0.063, "dopants": {"Li": {"effective_coordination_number": 3.16, "oxygen_bond_angstrom": 1.979, "share_of_its_oxygens_on_Si": 0.71, "share_of_its_oxygens_on_Hf": 0.59}, "Sr": {"effective_coordination_number": 6.26, "oxygen_bond_angstrom": 2.565, "share_of_its_oxygens_on_Si": 0.75, "share_of_its_oxygens_on_Hf": 0.42}}, "Si_O_Si_bridges": 41, "oxygens_on_one_Si": 15, "O_O_bonds": 0}, "structure_from_the_learned_potentials": {"cell_angstrom": [10.5, 10.5, 28.0], "elements": "O Si Si Si O O O Si O O O O O O O Si O O Si Si O O Si O O Si O O Si O Si O Si O Si O O O Si O O O O O Si Si O O O Si O O O O Si O O Si O O O O O Si O Si O Si Si Si O O O O O Hf O Hf O O Hf Hf Hf Hf Hf O O O Hf O O O O Hf O Hf O O O O O O O O O O O O O Hf O Hf Hf O Hf Hf O O O O Hf Hf O O O Hf O O Hf O Hf Hf Hf O O O Hf O O O O Hf O O O Li Li Li O Sr Sr Li O Li O O Li", "tags": "1110101001101010110001001000111010000111111011110110101010000101001110101111211111112121212222212212122212221221222111112111222111222211221221211111111111111", "positions_angstrom": [[8.581, 5.026, 14.185], [6.062, 8.612, 10.353], [1.132, 7.508, 12.208], [6.634, 8.382, 7.503], [4.564, 8.563, 12.965], [3.826, 2.789, 8.818], [6.761, 1.222, 10.592], [9.465, 2.589, 8.271], [0.504, 2.255, 7.807], [10.412, 4.311, 12.439], [10.324, 7.529, 11.152], [0.215, 10.23, 7.764], [0.542, 4.692, 14.976], [9.564, 5.928, 6.083], [3.336, 0.337, 12.244], [0.152, 10.073, 6.129], [10.367, 1.688, 12.218], [4.044, 5.078, 10.328], [8.408, 1.641, 5.834], [4.251, 2.934, 7.278], [5.741, 6.997, 7.505], [4.588, 9.303, 10.464], [5.97, 5.375, 7.426], [7.142, 5.053, 6.362], [6.633, 4.679, 11.605], [5.689, 0.572, 6.096], [8.088, 7.968, 6.96], [10.138, 7.206, 8.394], [10.227, 1.223, 10.729], [5.519, 4.744, 18.019], [3.54, 3.614, 10.264], [8.391, 1.663, 7.469], [3.496, 9.671, 16.248], [6.766, 9.087, 8.945], [2.854, 0.858, 6.142], [1.548, 0.157, 5.47], [4.211, 0.313, 5.426], [1.135, 0.84, 9.987], [9.873, 6.555, 9.86], [9.498, 2.583, 14.292], [2.0, 3.52, 10.858], [9.203, 10.446, 10.624], [4.357, 2.591, 11.303], [4.683, 4.481, 6.979], [6.802, 5.569, 10.297], [3.682, 9.283, 11.869], [5.51, 1.575, 13.429], [9.459, 2.39, 9.86], [3.076, 2.492, 6.217], [9.569, 1.056, 13.647], [0.297, 5.246, 10.003], [6.43, 4.784, 8.862], [8.313, 6.22, 10.089], [9.149, 4.119, 7.874], [9.923, 4.115, 13.985], [2.651, 0.53, 7.752], [1.805, 6.007, 12.014], [9.586, 7.378, 6.86], [9.504, 0.503, 5.435], [8.792, 3.213, 5.435], [6.974, 1.133, 5.245], [2.148, 9.945, 15.374], [6.045, 9.573, 6.59], [4.104, 1.718, 12.654], [5.433, 1.809, 7.132], [8.686, 4.574, 6.38], [3.173, 2.323, 13.853], [7.755, 0.247, 11.318], [1.014, 4.71, 11.354], [1.196, 0.878, 8.386], [7.086, 9.224, 11.483], [10.424, 8.464, 5.963], [9.486, 7.533, 16.184], [1.592, 3.102, 19.033], [7.103, 1.811, 17.014], [5.009, 5.731, 15.934], [10.284, 1.253, 20.94], [10.181, 3.847, 18.55], [5.097, 7.387, 19.084], [4.636, 0.238, 15.766], [3.429, 3.833, 18.534], [0.198, 9.117, 15.254], [9.02, 1.064, 17.105], [6.873, 6.335, 18.614], [6.784, 5.032, 22.328], [10.18, 2.581, 17.038], [5.035, 8.984, 22.693], [8.51, 7.464, 19.033], [5.035, 7.616, 21.222], [3.294, 5.746, 14.931], [3.279, 3.782, 20.742], [6.783, 6.5, 20.934], [10.287, 3.782, 20.745], [10.283, 5.031, 22.331], [3.281, 1.253, 20.937], [6.802, 3.088, 18.489], [5.031, 3.735, 22.693], [1.536, 8.981, 22.694], [5.965, 7.009, 10.526], [10.282, 6.501, 20.938], [4.908, 2.416, 19.104], [1.536, 3.734, 22.705], [1.533, 0.924, 22.755], [8.533, 0.927, 22.754], [6.082, 6.313, 14.338], [8.53, 6.179, 22.752], [6.79, 3.78, 20.745], [5.034, 0.925, 22.747], [3.402, 2.923, 16.807], [5.034, 2.366, 21.221], [6.791, 9.029, 20.739], [8.01, 6.748, 15.032], [1.533, 7.616, 21.219], [1.532, 6.178, 22.752], [8.534, 7.618, 21.22], [10.274, 7.824, 18.086], [0.294, 5.579, 17.757], [3.131, 5.727, 17.61], [8.123, 0.638, 12.872], [1.412, 7.787, 16.59], [10.284, 10.278, 22.325], [3.308, 7.822, 18.274], [1.51, 7.689, 19.145], [5.606, 3.926, 15.283], [3.285, 6.502, 20.938], [6.786, 10.281, 22.324], [10.286, 9.03, 20.738], [8.123, 4.71, 18.421], [4.546, 2.258, 15.356], [8.621, 2.276, 19.103], [1.533, 2.369, 21.229], [8.536, 2.37, 21.226], [3.283, 10.277, 22.324], [8.539, 3.736, 22.703], [0.257, 10.405, 13.698], [8.26, 8.246, 13.901], [3.282, 5.03, 22.329], [6.787, 1.252, 20.934], [6.742, 6.821, 16.718], [5.035, 6.178, 22.755], [8.537, 8.984, 22.695], [1.637, 5.876, 16.079], [3.283, 9.029, 20.737], [10.079, 9.777, 17.436], [9.035, 0.312, 15.242], [6.399, 2.809, 11.48], [5.398, 1.271, 9.381], [3.686, 0.53, 19.15], [4.108, 8.118, 16.341], [4.356, 6.122, 12.525], [6.378, 9.767, 14.172], [8.772, 8.256, 12.152], [3.214, 9.828, 17.868], [1.966, 0.617, 13.819], [2.256, 8.536, 11.634], [0.709, 7.736, 13.737], [6.82, 4.534, 13.633]]}, "structure_after_r2SCAN": {"cell_angstrom": [10.5, 10.5, 28.0], "elements": "O Si Si Si O O O Si O O O O O O O Si O O Si Si O O Si O O Si O O Si O Si O Si O Si O O O Si O O O O O Si Si O O O Si O O O O Si O O Si O O O O O Si O Si O Si Si Si O O O O O Hf O Hf O O Hf Hf Hf Hf Hf O O O Hf O O O O Hf O Hf O O O O O O O O O O O O O Hf O Hf Hf O Hf Hf O O O O Hf Hf O O O Hf O O Hf O Hf Hf Hf O O O Hf O O O O Hf O O O Li Li Li O Sr Sr Li O Li O O Li", "tags": "1110101001101010110001001000111010000111111011110110101010000101001110101111211111112121212222212212122212221221222111112111222111222211221221211111111111111", "positions_angstrom": [[8.688, 4.936, 14.155], [6.078, 8.601, 10.349], [1.186, 7.366, 12.151], [6.634, 8.382, 7.503], [4.553, 8.539, 12.894], [3.826, 2.789, 8.818], [6.751, 1.223, 10.569], [9.465, 2.589, 8.271], [0.504, 2.255, 7.807], [10.386, 4.202, 12.336], [10.357, 7.478, 11.144], [0.215, 10.23, 7.764], [0.705, 4.553, 14.822], [9.564, 5.928, 6.083], [3.224, 0.252, 12.108], [0.152, 10.073, 6.129], [10.466, 1.596, 12.212], [4.058, 5.032, 10.347], [8.408, 1.641, 5.834], [4.251, 2.934, 7.278], [5.741, 6.997, 7.505], [4.587, 9.282, 10.395], [5.97, 5.375, 7.426], [7.142, 5.053, 6.362], [6.656, 4.656, 11.576], [5.689, 0.572, 6.096], [8.088, 7.968, 6.96], [10.138, 7.206, 8.394], [10.233, 1.171, 10.721], [5.728, 4.578, 17.844], [3.528, 3.584, 10.244], [8.391, 1.663, 7.469], [3.451, 9.633, 16.101], [6.766, 9.087, 8.945], [2.854, 0.858, 6.142], [1.548, 0.157, 5.47], [4.211, 0.313, 5.426], [1.132, 0.782, 9.977], [9.871, 6.537, 9.849], [9.569, 2.481, 14.236], [1.977, 3.442, 10.76], [9.177, 10.413, 10.658], [4.342, 2.491, 11.21], [4.683, 4.481, 6.979], [6.822, 5.566, 10.281], [3.663, 9.211, 11.778], [5.439, 1.382, 13.29], [9.473, 2.349, 9.861], [3.076, 2.492, 6.217], [9.614, 0.941, 13.596], [0.282, 5.212, 9.945], [6.43, 4.784, 8.862], [8.314, 6.206, 10.035], [9.149, 4.119, 7.874], [10.007, 4.003, 13.916], [2.651, 0.53, 7.752], [1.832, 5.871, 11.943], [9.586, 7.378, 6.86], [9.504, 0.503, 5.435], [8.792, 3.213, 5.435], [6.974, 1.133, 5.245], [2.1, 9.888, 15.216], [6.045, 9.573, 6.59], [4.037, 1.599, 12.536], [5.433, 1.809, 7.132], [8.686, 4.574, 6.38], [3.123, 2.275, 13.701], [7.712, 0.246, 11.33], [0.995, 4.622, 11.272], [1.196, 0.878, 8.386], [7.036, 9.237, 11.512], [10.424, 8.464, 5.963], [9.656, 7.26, 16.139], [1.837, 2.896, 18.892], [7.312, 1.647, 16.874], [5.156, 5.581, 15.81], [10.516, 1.028, 20.767], [10.433, 3.661, 18.396], [5.315, 7.227, 18.913], [4.583, 0.237, 15.654], [3.632, 3.774, 18.405], [0.153, 8.954, 15.143], [9.22, 0.922, 17.082], [7.087, 6.154, 18.468], [7.016, 4.807, 22.156], [10.444, 2.38, 16.918], [5.268, 8.759, 22.52], [8.732, 7.235, 18.896], [5.268, 7.391, 21.05], [3.456, 5.642, 14.791], [3.512, 3.557, 20.57], [7.016, 6.275, 20.761], [10.52, 3.557, 20.573], [10.516, 4.806, 22.158], [3.514, 1.028, 20.764], [7.002, 2.925, 18.325], [5.263, 3.51, 22.52], [1.769, 8.756, 22.522], [5.974, 6.997, 10.509], [10.515, 6.276, 20.765], [5.085, 2.275, 18.911], [1.768, 3.509, 22.532], [1.765, 0.699, 22.582], [8.766, 0.702, 22.581], [6.212, 6.305, 14.227], [8.763, 5.954, 22.579], [7.023, 3.555, 20.572], [5.267, 0.7, 22.574], [3.501, 2.949, 16.648], [5.267, 2.141, 21.049], [7.024, 8.804, 20.566], [8.143, 6.682, 14.945], [1.766, 7.391, 21.047], [1.765, 5.952, 22.579], [8.767, 7.393, 21.048], [10.498, 7.68, 17.999], [0.603, 5.353, 17.623], [3.394, 5.676, 17.419], [8.113, 0.617, 12.883], [1.532, 7.684, 16.456], [10.516, 10.053, 22.153], [3.531, 7.761, 18.129], [1.756, 7.475, 18.989], [5.71, 3.811, 15.041], [3.518, 6.277, 20.765], [7.019, 10.056, 22.152], [10.518, 8.805, 20.566], [8.344, 4.519, 18.251], [4.528, 2.214, 15.162], [8.835, 2.072, 18.939], [1.766, 2.144, 21.056], [8.768, 2.145, 21.054], [3.515, 10.052, 22.151], [8.771, 3.511, 22.531], [0.121, 10.087, 13.401], [8.516, 8.317, 14.012], [3.515, 4.805, 22.156], [7.02, 1.027, 20.762], [6.888, 6.701, 16.6], [5.268, 5.953, 22.582], [8.77, 8.759, 22.523], [1.778, 5.787, 15.916], [3.516, 8.804, 20.565], [10.173, 9.583, 17.34], [9.293, 0.238, 15.188], [6.366, 2.799, 11.451], [5.21, 1.224, 9.573], [3.784, 0.64, 18.81], [4.199, 8.142, 16.166], [4.404, 6.089, 12.492], [6.34, 9.602, 14.155], [9.33, 8.818, 12.356], [3.219, 9.764, 17.731], [1.84, 0.446, 13.589], [2.292, 8.385, 11.533], [0.82, 7.548, 13.696], [6.93, 4.529, 13.52]]}, "run_times": ["melt and quench of 2 cells with the learned potential PET-MAD, 64 runs (157 atoms): 3,216 to 5,076 s each on 4 vCPUs (AMD EPYC).", "r²SCAN relaxation, 128 runs (157 atoms): 80 to 782 s each on 16 vCPUs (AMD EPYC, Intel Xeon).", "HSE06 single point, 4 runs (157 atoms): 375 to 654 s each on 16 vCPUs (AMD EPYC)."]}